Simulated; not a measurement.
{"title": "HF breaking the last Si–O back bond of (*O)SiF₃, with a second HF as the proton's relay, on amorphous SiO₂ with 4.1 F per nm² (after 1 HF), at site 2", "sort": "cleavage of the last back bond", "process": "chemical etching, by neutral molecules or atoms in a vacuum, with no ions, light or solvent", "equation": "(*O)SiF₃ + HF(g) + HF(g) → *OH + HF(g) + SiF₄(g)", "notation": "A star marks an atom that is bound to the rest of the solid, a dot a dangling bond, and (g) one molecule or atom in the gas.", "surface": "amorphous SiO₂ with 4.1 F per nm². The surface had already been through (*O)₂SiF₂ + HF(g) → (*O)SiF₃ + *OH. Each earlier step gave the lowest such product that a search found, whatever its barrier. The values are those of this slab's site 2 alone, and a glass's other sites can differ widely, even with the same formula.", "molecules": ["HF, hydrogen fluoride"], "series": [{"series": "A molecule breaks one of a surface atom's bonds (the etchant: HF; the surface: amorphous SiO₂ with 4.1 F per nm²; the site: 2; the bond: to *O (a back bond); the atom's end groups: F₃; the atom's bonds to the solid: 1; the earlier steps: 1 × HF)", "what_changes": "the proton's relay", "here": "HF"}, {"series": "A molecule breaks one of a surface atom's bonds (the etchant: HF; the proton's relay: HF; the atom's end groups: F₃; the atom's bonds to the solid: 1; the earlier steps: 1 × HF; the kind of bond: one to the solid)", "what_changes": "the surface and its site", "here": "amorphous SiO₂ with 4.1 F per nm²; site 2; (*O)SiF₃; bond to *O (a back bond)"}, {"series": "A molecule breaks one of a surface atom's bonds (the etchant: HF; the proton's relay: HF; the surface: amorphous SiO₂ with 4.1 F per nm²; the site: 2; the atom's end groups at first: F₂; the kind of bond: one to the solid; the earlier steps' gas: HF)", "what_changes": "the number of earlier steps on that atom", "here": "1, (*O)SiF₃, bond to *O (a back bond)"}], "method": {"slab": "The slab was cut from a glass that the learned potential PET-MAD-S 1.6 quenched from the melt, and that r²SCAN+rVV10 relaxed to zero stress. Its lower part is held, and the cut bonds there are capped with H or OH. That potential chose which silanols to condense, and annealed the top, and r²SCAN+rVV10 then chose among several forms. F took the place of every silanol's OH, and one Si bears two. For this record DFT relaxed all but the 34 held atoms of the slab's 97 (Si₂₉H₇O₅₄F₇), in a periodic cell of 12.05 by 12.04 Å at 91° (1.45 nm²) that is 25 Å high. The cell's sides and the held atoms' places were set beforehand, with our DFT code, another plane-wave PAW code.", "dft": "Plane-wave PAW DFT in VASP 6.6.1, with a cutoff of 500 eV, the Γ point alone, Gaussian smearing of 0.01 eV and a dipole correction. Each gas is one molecule in a box, at the same cutoff. The PAW datasets are VASP's F_GW_new, H_GW, O_GW_new and Si, whose projectors are applied in real space on slabs. Structures were converged on r²SCAN+rVV10's own forces, to 0.03 eV/Å unless a doubt says otherwise, by our optimiser, in which a learned potential only chooses the next point. Each energy is then a single point from a fresh start, with its total moment held at a whole number. Where a closed shell on a slab had orbitals that polarise easily, or a narrow gap, a start with opposed moments was tried too, and a triplet if that won, if the gap was narrow or, in r²SCAN+rVV10, if one atom had filled and empty levels close together. A molecule with a small gap was tried at other total moments. Other methods began from r²SCAN+rVV10's moments, and on a slab kept an open shell's total. The lowest state is given, and that search can miss a lower one. The values in HSE06-D3(BJ), rev-vdW-DF2 and RPBE are such single points on r²SCAN+rVV10's structures, and not those methods' own minima or saddles. RPBE has no dispersion term, so can put a state that dispersion binds, as it does a large adsorbed molecule, far too high. Short launches in RPBE start each run, seed its spins, and print the charges of r²SCAN+rVV10's orbitals, which they then hold still. Their energies and forces, of which VASP can warn, aren't used. HSE06's exact exchange is on VASP's coarser grid (PRECFOCK = Fast), which by an estimate puts about 1% of such cases off by 0.02 to 0.05 eV, or over 10% of a small value.", "search": "Paths were searched with the potential PET-MAD (PET-MAD-S 1.6, learned from r²SCAN without spin), with D3(BJ) added. From 1 choice of reacting atoms it relaxed 168 poses with the bonds half made, tried to climb from 18 of them to saddles, and drove the bonds from 16 other starts, and found 31 paths, repeats included. 3 of the lowest paths were then tried in DFT. The record gives one that runs downhill from the gas if there is one, and otherwise the lowest, preferring those without side reactions. Each saddle has a negative curvature in DFT, and was followed down on both sides. A lower path, or another reaction altogether, may exist. Any barrier between the gas and the path's start wasn't searched for in DFT. Beside those counts, a second search from 28 new starts, with another learned potential, offered DFT one further path. The lowest product was also sought by a second search, from new starts. Adsorbed forms were then sought again, by 234 relaxations on PET-MAD, this time also keeping those in which a proton passes to a base. DFT relaxed none of the new forms.", "clusters": "A value “on a cluster” is the slab's in HSE06-D3(BJ), plus the named method's less HSE06-D3(BJ)'s on H5F5OSi2, which is cut from each structure around the reacting atoms, with H on its 3 cut bonds. A gas is its own cluster. Those runs are PySCF's, all-electron and scalar-relativistic (X2C), with density fitting and no counterpoise correction. The functionals are in x2c-TZVPPall with added diffuse functions, and the VV10 and rVV10 terms are evaluated on densities that were converged without them. CCSD(T) is on restricted Hartree–Fock orbitals in x2c-TZVPPall, with a frozen core, and without the empty natural orbitals that MP2 and HSE06 hardly fill. MP2 adds those orbitals and the step to x2c-QZVPPall with diffuse functions, without extrapolating. Whatever the cluster leaves out, such as most of a molecule's binding by dispersion, stays the hybrid's. As a test of the cut, the change from r²SCAN+rVV10 to HSE06-D3(BJ) in the barrier differs by 0.11 eV between cluster and slab, or 14% of that value. In six steps of deposition, ωB97M-V's values on a cluster lay a mean 0.07 eV (6%) from its values on the whole slab in our DFT code, mostly binding more, and 0.19 eV (25%) for one adsorption.", "zero_point_terms": "They are harmonic, from the vibrations of 10 atoms at and around the reacting bonds, with all the others held. DFT's are from central differences of 0.03 Å, which soften the turning of an X–H, so that a free H₂'s or HF's reads up to about 200i cm⁻¹. "}, "known_errors": ["Where 17 saddles from the same search were set against experiments, mostly for small molecules on silicon and metals, r²SCAN+rVV10's energy from the gas was off by 0.38 eV on average (70% of their mean size), and too low in 16. Against seven measured activation energies of eliminations from silanes, halodisilanes and germanes in the gas, r²SCAN+rVV10 with zero-point terms was off by 0.18 eV on average (8%), and missed our mark on the changes between like reactions (0.28 eV off, or about 100% of their mean size). On those molecules ωB97M-V (7%) and CCSD(T) (5%) met our marks. The highest step of one atom's removal didn't predict the measured activation energies of eight whole etches of Si and SiO₂, and missed our mark. Three of those, all by halogens or their atoms, had a stage for which no path to a stable product was found, and the other five were off by 0.8 eV on average (about 80%). These checks, and any counts of repeated searches, are from calculations in our DFT code, another code. The quickest 26 of 28 steps that were searched afresh in both codes had the same sort of outcome, though in one a search found only a part of the path. Their r²SCAN+rVV10 barriers and other energies differed by a mean 0.018 eV (under 2%), and by at most 0.05 eV but for two reaction energies (0.13 and 0.28 eV), whose searches probably found different products. The other 2 weren't compared.", "In a random 44 steps with a whole barrier, a harder search from another seed moved that by a mean 0.04 eV (3%), and lowered no highest saddle by over 0.05 eV, but in two it found only a barrier 0.3 or 0.5 eV (5 or 48%) higher. Of eight with a partial or stray path, it lowered one by 1.05 eV (75% of those barriers' mean). Of 11 with no barrier, it gave a saddle in one. ", "Energies are electronic ones, extrapolated to no smearing, with no zero-point, thermal or entropy terms and no spin–orbit coupling. They hold for this slab and coverage, and the slab's size wasn't varied for this case.", "A lower adsorbed form may still lie nearby. ", "A surface that earlier steps prepared may not be in its lowest form. "], "reacting_bonds": {"mechanism_searched": "The reacting Si atom gains F, and the O atom from which it parts gains H. The proton goes by way of a second HF, which takes it and gives up one of its own.", "site_and_mechanism": "by a relay", "bonds_to_form": ["Si72–F98", "F100–H99", "O70–H101"], "bonds_to_break": ["F98–H99", "F100–H101", "Si72–O70"]}, "outcome": "One saddle was found on the path.", "values": [{"quantity": "barrier", "definition": "The energy of the saddle less that of the path's start.", "eV": {"r²SCAN+rVV10": 0.77, "CCSD(T) on a cluster": 1.02, "HSE06-D3(BJ)": 0.82, "rev-vdW-DF2": 0.67, "RPBE": 0.72, "ωB97M-V on a cluster": 0.87}, "agreement": "The slab's 3 methods with dispersion span 0.15 eV, or 19% of r²SCAN+rVV10's value.", "zero_point_term_to_add_eV": {"r²SCAN+rVV10": -0.08}}, {"quantity": "saddle's energy from the gas", "definition": "The energy of the saddle less that of the reactants apart. It's negative where the saddle lies below the gas's level.", "eV": {"r²SCAN+rVV10": -0.08, "CCSD(T) on a cluster": 0.44, "HSE06-D3(BJ)": 0.21, "rev-vdW-DF2": 0.04, "RPBE": 0.81, "ωB97M-V on a cluster": 0.25}, "agreement": "The slab's 3 methods with dispersion disagree on the sign, and span 0.29 eV. RPBE, without dispersion, has the opposite sign to r²SCAN+rVV10. CCSD(T) on a cluster has the opposite sign to r²SCAN+rVV10. ωB97M-V on a cluster has the opposite sign to r²SCAN+rVV10.", "zero_point_term_to_add_eV": {"r²SCAN+rVV10": 0.08}}, {"quantity": "reverse barrier", "definition": "The energy of the saddle less that of the path's end.", "eV": {"r²SCAN+rVV10": 0.92, "CCSD(T) on a cluster": 1.25, "HSE06-D3(BJ)": 1.04, "rev-vdW-DF2": 0.88, "RPBE": 1.19, "ωB97M-V on a cluster": 1.1}, "agreement": "The slab's 3 methods with dispersion span 0.16 eV, or 17% of r²SCAN+rVV10's value.", "zero_point_term_to_add_eV": {"r²SCAN+rVV10": -0.09}}, {"quantity": "largest rise", "definition": "Each method's own largest rise from one state to a later one, between the reactants and the products, among the states that it calculated. In r²SCAN+rVV10 it's from the path's end to the products apart.", "eV": {"r²SCAN+rVV10": 0.8, "CCSD(T) on a cluster": 1.02, "HSE06-D3(BJ)": 0.82, "rev-vdW-DF2": 0.67, "RPBE": 0.81, "ωB97M-V on a cluster": 0.87}, "agreement": "The slab's 3 methods with dispersion span 0.15 eV, or 19% of r²SCAN+rVV10's value.", "zero_point_term_to_add_eV": {"r²SCAN+rVV10": -0.12}}, {"quantity": "adsorption energy", "definition": "The energy of the path's start less that of the reactants apart. It's negative where the gas binds, before it reacts. Only places near the reacting sites were searched.", "eV": {"r²SCAN+rVV10": -0.85, "CCSD(T) on a cluster": -0.58, "HSE06-D3(BJ)": -0.6, "rev-vdW-DF2": -0.62, "RPBE": 0.09, "ωB97M-V on a cluster": -0.63}, "agreement": "The slab's 3 methods with dispersion agree on the sign, and span 0.25 eV, or 29% of r²SCAN+rVV10's value. RPBE, without dispersion, has the opposite sign to r²SCAN+rVV10.", "zero_point_term_to_add_eV": {"r²SCAN+rVV10": 0.16}}, {"quantity": "reaction energy", "definition": "The energy of the products apart less that of the reactants apart. It's negative where the step releases energy. The surface after was relaxed from this path's end, and may not be in its lowest form.", "eV": {"r²SCAN+rVV10": -0.2, "CCSD(T) on a cluster": -0.2, "HSE06-D3(BJ)": -0.18, "rev-vdW-DF2": -0.24, "RPBE": -0.62, "ωB97M-V on a cluster": -0.2}, "agreement": "The slab's 3 methods with dispersion agree on the sign, and span 0.06 eV, or 30% of r²SCAN+rVV10's value. RPBE, without dispersion, has the same sign as r²SCAN+rVV10.", "zero_point_term_to_add_eV": {"r²SCAN+rVV10": 0.05}}, {"quantity": "reaction energy to the lowest product found", "definition": "The same equation's energy, to the lowest product of a separate search over sites and conformers, which a learned potential proposed and DFT relaxed. No path to that product was calculated. This case's series take this value. Its route or site: by a relay. In it O70 is bonded to H101 and Si79; H101 is bonded to O70.", "eV": {"r²SCAN+rVV10": -0.26, "HSE06-D3(BJ)": -0.23, "rev-vdW-DF2": -0.3, "RPBE": -0.63}, "agreement": "The slab's 3 methods with dispersion agree on the sign, and span 0.07 eV, or 27% of r²SCAN+rVV10's value. RPBE, without dispersion, has the same sign as r²SCAN+rVV10."}, {"quantity": "reaction energy before anything leaves", "definition": "The energy of the path's end less that of the reactants apart.", "eV": {"r²SCAN+rVV10": -1.0, "CCSD(T) on a cluster": -0.81, "HSE06-D3(BJ)": -0.83, "rev-vdW-DF2": -0.83, "RPBE": -0.39, "ωB97M-V on a cluster": -0.85}, "agreement": "The slab's 3 methods with dispersion agree on the sign, and span 0.17 eV, or 17% of r²SCAN+rVV10's value. RPBE, without dispersion, has the same sign as r²SCAN+rVV10.", "zero_point_term_to_add_eV": {"r²SCAN+rVV10": 0.17}}, {"quantity": "desorption energy of what leaves", "definition": "The energy of the products apart less that of the path's end. It includes the surface's relaxation afterwards, and no barrier to it was searched for.", "eV": {"r²SCAN+rVV10": 0.8, "CCSD(T) on a cluster": 0.62, "HSE06-D3(BJ)": 0.64, "rev-vdW-DF2": 0.59, "RPBE": -0.23, "ωB97M-V on a cluster": 0.65}, "agreement": "The slab's 3 methods with dispersion agree on the sign, and span 0.21 eV, or 26% of r²SCAN+rVV10's value. RPBE, without dispersion, has the opposite sign to r²SCAN+rVV10.", "zero_point_term_to_add_eV": {"r²SCAN+rVV10": -0.12}}], "rate_constants": {"about": "log₁₀ of rates in s⁻¹ over one saddle at one site, by harmonic transition-state theory. Each takes its method's energies, and r²SCAN+rVV10's quantum vibrations of the atoms that the zero-point terms cover, with those under 50 cm⁻¹ raised to that. The spread is that of the methods with dispersion. It isn't the whole error, since tunnelling, other paths, anharmonic motion and the other atoms' entropy are left out. None is given where a barrier is too low for the theory, or from a molecule that the method binds by under 3kT. They haven't been checked against measurements, and aren't rates of growth or etching.", "tables": [{"of": "From the path's start over the saddle. The molecule can desorb instead, so this doesn't rank gases by how readily they react.", "rates": [{"celsius": 25, "log10_per_second": {"r²SCAN+rVV10": -0.1, "CCSD(T) on a cluster": -4.2, "HSE06-D3(BJ)": -0.8, "rev-vdW-DF2": 1.8, "RPBE": null, "ωB97M-V on a cluster": -1.7}, "spread_in_decades": 6.0}, {"celsius": 250, "log10_per_second": {"r²SCAN+rVV10": 4.7, "CCSD(T) on a cluster": 2.3, "HSE06-D3(BJ)": 4.3, "rev-vdW-DF2": 5.7, "RPBE": null, "ωB97M-V on a cluster": 3.7}, "spread_in_decades": 3.4}, {"celsius": 600, "log10_per_second": {"r²SCAN+rVV10": 7.1, "CCSD(T) on a cluster": 5.7, "HSE06-D3(BJ)": 6.9, "rev-vdW-DF2": 7.7, "RPBE": null, "ωB97M-V on a cluster": 6.5}, "spread_in_decades": 2.0}]}, {"of": "Backwards from the path's end over the saddle. The molecule can desorb instead, so this doesn't rank gases by how readily they react.", "rates": [{"celsius": 25, "log10_per_second": {"r²SCAN+rVV10": -2.1, "CCSD(T) on a cluster": -7.8, "HSE06-D3(BJ)": -4.2, "rev-vdW-DF2": -1.5, "RPBE": null, "ωB97M-V on a cluster": -5.2}, "spread_in_decades": 6.3}, {"celsius": 250, "log10_per_second": {"r²SCAN+rVV10": 3.6, "CCSD(T) on a cluster": 0.3, "HSE06-D3(BJ)": 2.3, "rev-vdW-DF2": 3.9, "RPBE": null, "ωB97M-V on a cluster": 1.8}, "spread_in_decades": 3.6}, {"celsius": 600, "log10_per_second": {"r²SCAN+rVV10": 6.5, "CCSD(T) on a cluster": 4.6, "HSE06-D3(BJ)": 5.8, "rev-vdW-DF2": 6.7, "RPBE": null, "ωB97M-V on a cluster": 5.5}, "spread_in_decades": 2.1}]}]}, "states": {"about": "All of these are r²SCAN+rVV10's, unless a key names another method. An atom's number is its place in the cell, and a bonded neighbour is any atom within about 1.3 times the sum of the covalent radii, which at a saddle can be a mere contact. Energies count from the surface before the step, with any arriving gas far away. An imaginary wavenumber is from DFT's curvature along a direction that the optimiser's model gave, so its size is roughly a lower limit. Stiff vibrations are the harmonic ones above 1300 cm⁻¹, of the atoms around the reacting bonds alone. A slab's gap and edges are those of the whole thin slab at its k-points, surface states and underside included, so they aren't the material's own. Where a molecule has no bound empty level, its LUMO is a state of its box. The dipole is the whole cell's, and is positive where its positive end is on top. Bader's charges are from VASP's smooth valence density, in basins that critic2 found, and in tests lay up to 0.23 e from those of our DFT code (about 6% of Si's, and 10% of H's). ", "in_order": [{"state": "the surface before the step", "is": "a minimum", "lengths_Å": {"Si72–O70": 1.61}, "bonded_neighbours_Å": {"O70": "Si79 1.60, Si72 1.61", "Si72": "F96 1.56, F93 1.57, F92 1.57, O70 1.61"}, "bader_charges_e": {"O70": -1.61, "Si72": 3.29}, "gap_eV": {"r²SCAN+rVV10": 6.46, "HSE06-D3(BJ)": 7.62}, "band_edges_from_the_vacuum_eV": {"r²SCAN+rVV10": {"highest_filled": -8.87, "lowest_empty": -2.41}, "HSE06-D3(BJ)": {"highest_filled": -9.85, "lowest_empty": -2.23}}, "dipole_e_Å": -0.9, "angles_deg": {"Si72–O70–Si79": 138}}, {"state": "the first arriving gas", "is": "a molecule of HF", "lengths_Å": {"F98–H99": 0.92}, "stiff_vibrations_per_cm": [4055], "bonded_neighbours_Å": {"F98": "H99 0.92", "H99": "F98 0.92"}, "bader_charges_e": {"F98": -0.77, "H99": 0.77}, "homo_lumo_gap_eV": {"r²SCAN+rVV10": 9.72, "HSE06-D3(BJ)": 10.73}}, {"state": "the second arriving gas", "is": "a molecule of HF", "lengths_Å": {"F100–H101": 0.92}, "stiff_vibrations_per_cm": [4055], "bonded_neighbours_Å": {"F100": "H101 0.92", "H101": "F100 0.92"}, "bader_charges_e": {"F100": -0.77, "H101": 0.77}, "homo_lumo_gap_eV": {"r²SCAN+rVV10": 9.72, "HSE06-D3(BJ)": 10.73}}, {"state": "the path's start", "is": "a minimum", "energy_eV": -0.85, "lengths_Å": {"Si72–F98": 3.44, "F100–H99": 2.7, "O70–H101": 2.28, "F98–H99": 0.94, "F100–H101": 0.95, "Si72–O70": 1.6}, "stiff_vibrations_per_cm": [3520, 3770], "bonded_neighbours_Å": {"O70": "Si72 1.60, Si79 1.61", "Si72": "F96 1.56, F93 1.57, F92 1.57, O70 1.60", "F98": "H99 0.94", "H99": "F98 0.94", "F100": "H101 0.95", "H101": "F100 0.95"}, "bader_charges_e": {"O70": -1.61, "Si72": 3.29, "F98": -0.79, "H99": 0.8, "F100": -0.82, "H101": 0.8, "sum over the atoms from the gas": -0.01}, "gap_eV": {"r²SCAN+rVV10": 6.46, "HSE06-D3(BJ)": 7.61}, "dipole_e_Å": -0.69}, {"state": "the saddle", "is": "a saddle", "energy_eV": -0.08, "lengths_Å": {"Si72–F98": 1.84, "F100–H99": 1.13, "O70–H101": 1.21, "F98–H99": 1.16, "F100–H101": 1.14, "Si72–O70": 1.74}, "angles_deg": {"H99–F98–Si72": 116, "O70–Si72–F98": 84, "F98–H99–F100": 157, "H101–F100–H99": 85, "F100–H101–O70": 161, "Si72–O70–H101": 115}, "imaginary_wavenumber_per_cm": 653, "stiff_vibrations_per_cm": [1422, 1702, 2096], "bonded_neighbours_Å": {"O70": "H101 1.21, Si79 1.65, Si72 1.74", "Si72": "F96 1.57, F93 1.58, F92 1.63, F98 1.84, O70 1.74", "F98": "H99 1.16, Si72 1.84", "H99": "F100 1.13, F98 1.16", "F100": "H99 1.13, H101 1.14", "H101": "F100 1.14, O70 1.21"}, "bader_charges_e": {"O70": -1.56, "Si72": 3.3, "F98": -0.8, "H99": 0.75, "F100": -0.73, "H101": 0.71}, "gap_eV": {"r²SCAN+rVV10": 6.44, "HSE06-D3(BJ)": 7.57}, "dipole_e_Å": -0.81}, {"state": "the path's end", "is": "a minimum", "energy_eV": -1.0, "lengths_Å": {"Si72–F98": 1.57, "F100–H99": 0.94, "O70–H101": 0.98, "F98–H99": 2.7, "F100–H101": 1.69, "Si72–O70": 3.38}, "stiff_vibrations_per_cm": [3480, 3744], "bonded_neighbours_Å": {"O70": "H101 0.98, Si79 1.61", "Si72": "F93 1.56, F92 1.56, F96 1.56, F98 1.57", "F98": "Si72 1.57", "H99": "F100 0.94", "F100": "H99 0.94", "H101": "O70 0.98"}, "bader_charges_e": {"O70": -1.5, "Si72": 3.3, "F98": -0.83, "H99": 0.8, "F100": -0.79, "H101": 0.72}, "gap_eV": {"r²SCAN+rVV10": 6.43, "HSE06-D3(BJ)": 7.58}, "dipole_e_Å": -0.63}, {"state": "the surface after the step", "is": "a minimum", "lengths_Å": {"O70–H101": 0.96}, "stiff_vibrations_per_cm": [3834], "bonded_neighbours_Å": {"O70": "H101 0.96, Si79 1.62", "H101": "O70 0.96"}, "bader_charges_e": {"O70": -1.46, "H101": 0.68}, "gap_eV": {"r²SCAN+rVV10": 6.42, "HSE06-D3(BJ)": 7.54}, "band_edges_from_the_vacuum_eV": {"r²SCAN+rVV10": {"highest_filled": -8.34, "lowest_empty": -1.92}, "HSE06-D3(BJ)": {"highest_filled": -9.31, "lowest_empty": -1.77}}, "dipole_e_Å": -0.48}, {"state": "the first leaving gas", "is": "a molecule of HF", "lengths_Å": {"F100–H99": 0.92}, "stiff_vibrations_per_cm": [4046], "bonded_neighbours_Å": {"H99": "F100 0.92", "F100": "H99 0.92"}, "bader_charges_e": {"H99": 0.75, "F100": -0.74}, "homo_lumo_gap_eV": {"r²SCAN+rVV10": 9.72, "HSE06-D3(BJ)": 10.73}}, {"state": "the second leaving gas", "is": "a molecule of SiF₄", "lengths_Å": {"Si72–F98": 1.56}, "bonded_neighbours_Å": {"Si72": "F96 1.56, F93 1.56, F92 1.56, F98 1.56", "F98": "Si72 1.56"}, "bader_charges_e": {"Si72": 3.3, "F98": -0.82}, "homo_lumo_gap_eV": {"r²SCAN+rVV10": 10.5, "HSE06-D3(BJ)": 11.51}}]}, "structures": {"about": "Positions in Å of the reacting groups and the atoms that hold them, with the vacuum along +z. The minima and saddles are r²SCAN+rVV10's. The slab is periodic in its plane, so two bonded atoms may be printed a cell apart.", "the path's start": "O70 9.91 6.62 15.36; Si72 8.87 7.82 15.57; Si79 11.47 6.41 15.04; F92 8.92 8.74 14.31; F93 9.25 8.68 16.82; F96 7.42 7.26 15.78; F98 8.76 4.71 17.04; H99 8.06 4.10 16.97; F100 9.51 3.99 14.69; H101 9.34 4.42 15.52", "the saddle": "O70 9.94 6.43 15.56; Si72 8.91 7.84 15.68; Si79 11.50 6.41 15.03; F92 9.62 8.43 14.34; F93 9.37 9.00 16.64; F96 7.45 7.79 15.11; F98 8.24 7.01 17.17; H99 8.56 5.90 17.33; F100 9.14 4.95 17.15; H101 9.65 5.53 16.31", "the path's end": "O70 9.88 6.12 15.17; Si72 7.01 7.78 15.82; Si79 11.46 6.26 14.92; F92 8.09 8.21 14.77; F93 7.27 8.51 17.17; F96 5.56 8.10 15.32; F98 7.10 6.23 16.05; H99 8.39 4.01 16.85; F100 9.11 4.53 17.16; H101 9.58 5.60 15.94"}, "notes_on_the_results": {"doubts": ["This is one patch of 1.5 nm² of one glass, whose sites differ from each other and from other patches'. It has strained small rings, and hollows about 5 Å deep. Its highest filled level lies at its back."]}, "run_times": ["search for the lowest product with the learned potential PET-MAD and D3(BJ), 3 runs (97 to 101 atoms): 284 to 598 s each on 16 vCPUs (AMD EPYC, Intel Xeon).", "relaxations with the learned potential PET-MAD and D3(BJ) (97 atoms): 411 s on 8 vCPUs (AMD EPYC).", "search for the step's paths with the learned potential PET-MAD and D3(BJ) (101 atoms): 5,720 s on 16 vCPUs (AMD EPYC).", "starts for a second search with the learned potential PET-MAD and D3(BJ) (101 atoms): 424 s on 8 vCPUs (AMD EPYC).", "searches for saddles and their ends with a learned potential, and not DFT (101 atoms): 45 s on one shared H100.", "single points on a second search's paths with the learned potential PET-MAD and D3(BJ) (101 atoms): 89 s on 4 vCPUs (AMD EPYC).", "first guesses at the step's saddles with the learned potential PET-MAD and D3(BJ) (99 atoms): 271 s on 16 vCPUs (Intel Xeon).", "relaxations with a learned potential, and not DFT (94 atoms): 33 s on one shared H100.", "checks of the proposed structures with the learned potential PET-MAD and D3(BJ) (99 atoms): 48 s on 8 vCPUs (Intel Xeon).", "search for adsorbed complexes with the learned potential PET-MAD and D3(BJ), 2 runs (101 atoms): 637 to 653 s each on 16 vCPUs (AMD EPYC).", "single points of a molecule or a capped cluster in HSE06-D3(BJ), ωB97M-V, r²SCAN+rVV10, in a triple-zeta basis, in PySCF, 8 runs (2 to 13 atoms): 9 to 116 s each on 8 vCPUs (AMD EPYC, Intel Xeon).", "CCSD(T) of a molecule or a capped cluster in a triple-zeta basis, with MP2 in a quadruple-zeta one, in PySCF, 5 runs (2 to 9 atoms): 6 to 93 s each on 8 vCPUs (AMD EPYC, Intel Xeon).", "CCSD(T) of a molecule or a capped cluster in a triple-zeta basis, with MP2 in a quadruple-zeta one, in PySCF, 3 runs (13 atoms): 252 to 426 s each on 16 vCPUs (AMD EPYC, Intel Xeon)."]}